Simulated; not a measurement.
{"formula": "Pd3Ag4Bi", "space_group": "I4/mmm", "property": "plasma frequency and Fermi velocity", "method": {"name": "r²SCAN", "program": "The DFT code and BoltzTraP2 26.3.1", "known_error": "In our tests on 28 metals, its plasma frequencies missed the measured ones by 13% in the median and were mostly too high, most of all in the magnets Fe and FeSn, at 1.7 and 2.6 times the measured."}, "notes": ["BoltzTraP2 interpolated the bands from 918 irreducible k-points. The sums over the Fermi surface are at 300 K, without spin–orbit coupling. The plasma frequency is Drude's, unscreened. All electrons are taken to have one mean free path λ, which isn't calculated. Correlations that make electrons heavier are left out."], "values": {"plasma_frequency_eV": 5.16, "rms_fermi_velocity_1e5_m_per_s": 7.17, "resistivity_times_mean_free_path_1e-16_ohm_m2": 14.1, "lowest_plasma_frequency_eV": 4.68, "highest_plasma_frequency_eV": 5.39, "resistivity_times_mean_free_path_along_best_axis_1e-16_ohm_m2": 13.3, "resistivity_times_mean_free_path_along_worst_axis_1e-16_ohm_m2": 16.1}, "structure": {"cell": {"a": 4.084, "c": 16.879}, "sites": [["Pd", "2a", 0, 0, 0], ["Pd", "4e", 0, 0, 0.2499], ["Ag", "8g", 0, 0.5, 0.1355], ["Bi", "2b", 0, 0, 0.5]], "relaxed_in": "r²SCAN", "starting_structure": "a calculated one from the Alexandria database"}, "ground_state": {"method": "r²SCAN", "program": "dft", "energy_above_hull_meV_per_atom": 91, "magnetic_order": "none"}, "notes_on_the_results": {"notes": ["The plasma frequency is 5.39 eV in the ab plane and 4.68 along c, with a root mean square of 5.16. On their own k-mesh, these sums have 0.35 states per eV and atom at the Fermi level.", "The resistivity times λ is 13.3 × 10⁻¹⁶ Ω m² in the ab plane and 16.1 along c, with a harmonic mean of 14.1."]}, "run_times": {"this_property": ["r²SCAN single point with band energies, 2 runs (8 atoms, 400 k-points): 17 s (bands at 60 k-points) and 27 s (bands at 157 k-points) on 4 vCPUs (AMD EPYC).", "r²SCAN single point with band energies, 5 runs (8 atoms, 400 k-points): from 12 s (bands at 320 k-points) to 29 s (bands at 918 k-points) on 16 vCPUs (AMD EPYC), summing to 86 s.", "BoltzTraP2, band interpolation and Boltzmann transport, 4 runs (8 atoms, 5 bands): from 11 s (157 irreducible k-points) to 15 s (918 irreducible k-points) on 4 vCPUs (Intel Xeon), summing to 52 s.", "Together these used 29 vCPU-minutes."]}}